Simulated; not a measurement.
{"formula": "La2YAg3", "space_group": "P4/mmm", "property": "orbital make-up of the electronic states", "method": {"name": "r²SCAN, with Löwdin's projections of the states", "program": "our DFT code", "known_error": "In our tests on 61 crystals, our DFT code and VASP agreed within 0.05 eV on a centre and 1 point on a share nine times in ten, but another choice of orbitals often changes a share by 10 to 60% of itself, and typically moves a centre by 0.1 eV, or by 0.3 for an early metal's d and 0.7 for a metal's p."}, "notes": ["Our DFT code projects the states on free atoms' orbitals, made orthogonal by Löwdin's method, and our own script averages over energy, so counts and shares are approximate.", "A shell's centre is the mean energy of the middle 80% of its filled states, over all its element's atoms, and its marks are the means around their 10% and 90% points. Its count includes its share of the bonds, so a formally empty shell has one too.", "Energies are from the Fermi level, and states are counted down to −12 eV, or −17 for La 5d and Y 4d. A shell may have gaps between its marks, so its centre is a mean and needn't be a level. Weight in a distant band can pull a mark far out, and the centre too.", "Densities of states are of both spins, and are converged to about 5%, except beside narrow peaks and in dips. Those at the Fermi level are averaged over about 0.1 eV, so beside a steep edge they take in its tail.", "The rest of the states lies in shells that aren't named, such as most elements' outer s, or in no orbital, as between the atoms. Most metals' empty p shells aren't projected on, so their neighbours' counts and shares take in part of that weight.", "The d shells of La and Y are wide enough to take in part of the neighbours' states, so their weight in the filled states and at the Fermi level can be too high.", "The f shell of La is empty in the free atom, so its count is mixed in from other states, and its weight in the filled states and at the Fermi level depends much on the projection."], "structure": {"cell": {"a": 3.739, "c": 11.324}, "sites": [["La", "2g", 0, 0, 0.3274], ["Y", "1a", 0, 0, 0], ["Ag", "1d", 0.5, 0.5, 0.5], ["Ag", "2h", 0.5, 0.5, 0.1466]], "relaxed_in": "r²SCAN", "starting_structure": "a calculated one from the Alexandria database"}, "values": {"filled_shells": {"La 5d": {"electrons_per_atom": 2.3, "centre_eV": -1.69, "lower_mark_eV": -4.9, "upper_mark_eV": -0.2}, "La 4f": {"electrons_per_atom": 0.1, "centre_eV": -1.45, "lower_mark_eV": -5.1, "upper_mark_eV": -0.1}, "Y 4d": {"electrons_per_atom": 2.1, "centre_eV": -1.9, "lower_mark_eV": -5.2, "upper_mark_eV": -0.2}, "Ag 4d": {"electrons_per_atom": 9.7, "centre_eV": -5.11, "lower_mark_eV": -5.4, "upper_mark_eV": -4.7}}, "states_at_the_fermi_level_per_eV_per_atom": 0.74, "mean_states_per_eV_per_atom_in_ranges_from_the_fermi_level": {"−1.5 to 0 eV": 0.62, "−0.3 to 0 eV": 0.81, "0 to 0.3 eV": 0.94, "0 to 1.5 eV": 1.2}, "shares_at_the_fermi_level_percent": {"La 5d": 52, "Y 4d": 18, "La 4f": 5, "Ag 4d": 4, "the rest": 20}, "states_at_the_fermi_level_per_eV_per_atom_of_its_element": {"La 5d": 1.16, "La 4f": 0.11, "Y 4d": 0.79, "Ag 4d": 0.065}}, "ground_state": {"method": "r²SCAN", "program": "our DFT code", "energy_above_hull_meV_per_atom": 9, "magnetic_order": "none"}, "notes_on_the_results": {"notes": ["Within 1.5 eV of the Fermi level the density of states, per eV and atom and averaged over about 0.1 eV, is highest (2.55) at the upper end of that range. Within 1.5 eV of the Fermi level it is lowest (0.22) at the lower end of that range."]}, "run_times": {"this_property": ["Our DFT code, r²SCAN single point with density of states (6 atoms, 400 k-points, 1,944-point k-mesh for the density of states): 48 s on 4 vCPUs (AMD EPYC)."]}}